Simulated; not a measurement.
{"formula": "CdAl4As4Se", "space_group": "R3m", "property": "point defect", "of": {"defect": "N on Se's site"}, "method": {"name": "HSE06 supercell at one k-point, with the atoms held where r²SCAN left them after a search in PBEsol, and corrected for its size", "program": "VASP 6.6.1, with our DFT code for the band gap and the permittivities, and pydefect 0.10.1 for the correction", "known_error": "Only two deep acceptors' levels were checked, which were 0.06 and 0.13 eV deeper than measured."}, "notes": ["Charges from +1 to −1 were calculated, in a supercell of 70 atoms whose images lie 10.7 Å apart. There, at one mean-value k-point, away from Γ, VASP relaxed ten defect structures with PBEsol, and then, with r²SCAN, the best at each charge that the defect held. A relaxation stops, often at its first step in the second functional, once it is predicted to gain under 4 meV more in the first or 8 meV in the second, and that gain is counted. One that runs out of steps may have up to 50 meV left. The size correction (after Kumagai and Oba) uses a static permittivity of 10.2 to 10.5 by axis.", "Only the nearest neighbours are listed, so longer bonds may be left out.", "A shallow level's depth isn't the hybrid's own, since the model takes its mass and permittivity from the study in r²SCAN.", "The remaining notes are on the crystal's structure and ground state.", "The gap in r²SCAN is typically 20 to 30% too narrow, by our tests."], "caution": "Some of these results are doubtful; see the notes after them.", "values": {"host_band_gap_eV": 2.24, "stable_charges": [0, -1], "transition_levels": [{"charges": "0/-1", "above_valence_band_eV": 0.09, "below_conduction_band_eV": 2.15, "kind": "shallow acceptor"}]}, "structure": {"cell": {"a": 4.05, "c": 50.354}, "sites": [["Cd", "3a", 0, 0, 0], ["Al", "3a", 0, 0, 0.1964], ["Al", "3a", 0, 0, 0.4], ["Al", "3a", 0, 0, 0.5944], ["Al", "3a", 0, 0, 0.7982], ["As", "3a", 0, 0, 0.0512], ["As", "3a", 0, 0, 0.2455], ["As", "3a", 0, 0, 0.4491], ["As", "3a", 0, 0, 0.8473], ["Se", "3a", 0, 0, 0.642]], "relaxed_in": "r²SCAN", "starting_structure": "a calculated one, made by putting other elements into a structure from the Materials Project or the Crystallography Open Database and relaxing it with the learned potential PET-OMat"}, "ground_state": {"method": "r²SCAN", "program": "our DFT code", "energy_above_hull_meV_per_atom": 11, "magnetic_order": "none"}, "notes_on_the_results": {"notes": ["VASP then ran HSE06 on two of the defect's structures and on the perfect cell, with the atoms held. Those are the states that were stable in r²SCAN or might become so, and the hybrid hasn't tested any other charge. The valence-band top is the perfect cell's highest level, moved by r²SCAN's step from its k-point to the true top, and the gap of 2.2 eV is HSE06's by our DFT code.", "As the Fermi level rises through the gap, the defect's charge goes from 0 to −1. (0/−1) is shallow: no deeper state of its hole was found, and a hydrogen-like model with a calculated band mass of 0.67 free-electron masses binds it by roughly 0.086 eV. No positive state was found to be stable in the gap.", "Counting from the valence-band top, the study from r²SCAN's energies, in the same gap, has (0/−1) shallow, about 0.086 eV from the valence-band top by a hydrogen-like model.", "At a charge of −1, it has 1 Al at 1.82 Å and 3 Cd at 2.22 Å, where Se had 1 Al at 2.40 Å and 3 Cd at 2.65 Å.", "In HSE06 some of the charge is in a band at a charge of 0, so that state is left out.", "These further numbers aren't settled. A state at a charge of 0 isn't counted, since some of the charge is in a band. If it is counted, then by HSE06's own states, at 0 and −1, (0/−1) lies 0.15 eV above the valence-band top. The energy of so spread a hole depends on the cell. At its one k-point, the perfect crystal's highest filled level lies 0.12 eV below the valence-band top, and the hole gains up to 0.08 eV by exchange with itself."]}, "run_times": {"this_property": ["Our DFT code, r²SCAN single point (10 atoms, 49 k-points): 10 s on 4 vCPUs (AMD EPYC).", "Our DFT code, HSE06 single point with band energies (10 atoms, 49 k-points, bands at 1 k-point): 46 s on 16 vCPUs (AMD EPYC).", "Our DFT code, r²SCAN single point with band energies (10 atoms, 100 k-points, bands at 4 k-points): 12 s on 4 vCPUs (AMD EPYC).", "Our DFT code, r²SCAN DFPT Γ-point phonons, permittivity and Born charges with their ground state (10 atoms, 100 k-points, 675-point k-mesh for the density and further k-points of its own for the field's response): 54 s on 16 vCPUs (AMD EPYC).", "pydefect, finite-size charge corrections, 11 runs: 2 to 4 s each on 4 vCPUs (AMD EPYC), summing to 30 s.", "Its runs, timed or not, include those on the perfect crystal, and the semilocal search for the defect's structures."]}}